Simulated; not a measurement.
{"formula": "CsMnCl3·2H2O", "space_group": "Pcca", "property": "band gap and magnetic moments under pressure", "method": {"name": "r²SCAN+U (U = 1.7 eV on Mn), from cells of slightly less and more volume with the shape and atoms relaxed, at 0 K", "program": "dft", "known_error": "In our tests of r²SCAN on nine mostly stiff crystals without moments, the gap's dE/d ln V was on average 1.0 eV from the measured one and its dE/dP 7 meV per GPa, though a soft crystal's error per GPa can be many times that, and those tests say nothing of a magnet's slopes."}, "notes": ["The remaining notes are on the crystal's structure and ground state.", "In our tests on five chlorides and bromides, the gap in r²SCAN with a U was up to 1.5 eV too narrow.", "r²SCAN+U can choose the wrong magnetic order, or give one to a crystal that really has none."], "values": {"gap_slope_with_pressure_meV_per_GPa": 98.4, "gap_slope_with_log_volume_eV": -1.79, "least_direct_gap_slope_with_log_volume_eV": -1.79, "log_moment_slope_with_log_volume": 0.01, "hydrostatic_bulk_modulus_GPa": 18.2}, "structure": {"cell": {"a": 9.053, "b": 7.314, "c": 11.481}, "sites": [["Cs", "4d", 0.25, 0, 0.1482], ["Mn", "4c", 0, 0.4711, 0.25], ["O", "8f", 0.0705, 0.312, 0.87], ["H", "8f", 0.0227, 0.3069, 0.9462], ["H", "8f", 0.1766, 0.3016, 0.8847], ["Cl", "4e", 0.25, 0.5, 0.1499], ["Cl", "8f", 0.0896, 0.2268, 0.3915]], "relaxed_in": "r²SCAN+U (U = 1.7 eV on Mn)", "starting_structure": "a measured one from the Crystallography Open Database"}, "ground_state": {"method": "r²SCAN+U", "program": "dft", "energy_above_hull_meV_per_atom": 0, "band_gap_eV": 4.77, "magnetic_order": "antiferromagnetic"}, "notes_on_the_results": {"notes": ["With 2% less and more volume (steps of 0.02 in ln V), and the shape and atoms relaxed, in the same magnetic order, the pressure changes by +0.39 and −0.34 GPa, which is a bulk modulus of 18.2 GPa. Each 1% of volume changes a by 0.14%, b by 0.55% and c by 0.31%.", "The r²SCAN+U gap changes by +35 meV when squeezed and by −37 meV when stretched, so dE/d ln V is −1.79 eV and dE/dP is 98.4 meV per GPa.", "The least direct gap changes by +34 meV when squeezed and by −37 meV when stretched, so its dE/d ln V is −1.79 eV and its dE/dP is 98.2 meV per GPa.", "The integral of the spin density's size, which is 0.45 μB per atom, changes by −0.02% when squeezed and by +0.02% when stretched, so d ln m/d ln V is 0.01."]}, "run_times": {"this_property": ["r²SCAN+U relaxation in a fixed cell, 6 runs (44 atoms, 60 k-points, spin-polarised): from 75 s (2 steps) to 3.0 min (5 steps) on 16 vCPUs (AMD EPYC), summing to 13 min.", "r²SCAN+U single point with band energies, 3 runs (44 atoms, 60 k-points, bands at 20 k-points, spin-polarised): 62 to 84 s each on 16 vCPUs (AMD EPYC), summing to 3.5 min.", "Together these used 4.5 vCPU-hours."]}}